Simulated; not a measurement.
{"material": "WIr on GaP(001)", "family": "metallic compounds on III–V and II–VI semiconductors", "design": {"semiconductor": "GaP", "face": "(001)", "contact": "WIr"}, "name": "WIr on GaP(001)", "semiconductor": "GaP", "semiconductor_face": "(001)", "contact": "WIr", "contact_structure": "relaxed from COD 1523681", "contact_space_group": "Pmma", "spin": "none, so any magnetic order is left out", "terminating_element": null, "segregated_element": null, "method": "Periodic cells of alternating semiconductor and contact, each with two interfaces and its own orientation of the contact, which takes the strain. The learned potential PET-MAD chose each cell's endings and arrangement. Our DFT code then relaxed all but the semiconductor's middle in r²SCAN (PAW, 480 eV). A barrier joins r²SCAN's Fermi level to the bulk's HSE06 band edges through the electrostatic potential in that middle, with spin–orbit coupling in the valence edge. It and the interface energy are means of the cell's two interfaces. The interface energy is against the bulk semiconductor and the strained contact, whose strain energy is the learned potential's, at the chemical potentials given, which are in the middle of any range that is left free, and against the pure element for any added atoms. That with no reservoir has each cell at the potentials that favour it least, of those that the two crystals allow. A relaxation has settled once its forces are under 0.12 eV/Å and the next step promises under 0.03 eV, or once they are under 0.35 eV/Å and two steps have gained under 0.03 eV.", "check_against_measurements": {"summary": "This method failed its comparison with measurements on such contacts. Against 47 published barriers of cleanly laid contacts on III–V crystals, nearly all pure metals and two on an antimony-covered face, it was 0.30 eV off (root mean square), and 0.19 eV too low on average. The difference between two contacts on one crystal was 0.22 eV off, which is worse than the 0.17 eV of predicting none, though the difference between two semiconductors under one metal did beat that. These compounds, the ordered alloys and interface energies are unchecked. So these values are this method's, and aren't known to be a real contact's.", "properties": {}}, "notes": ["every interface is clean and at 0 K; the search lets the outer 3 to 4 Å of each crystal mix, which for a reactive metal can take up most or all of the contact, as that may be only 11 Å thick", "the search is short and can miss the lowest arrangement, and the barriers have no image lowering or band bending", "the k-mesh is shifted to leave out the zone's centre, so states at a band's very edge aren't sampled; a negative barrier means that the Fermi level lies in the band, and its size is rough", "VASP supplied the band edges' small steps from the k-mesh to the true extrema, and the spin–orbit shift"], "caution": "Some of these results are doubtful; see the notes after them.", "electron_barrier_eV": 1.36, "hole_barrier_eV": 0.88, "hse06_band_gap_eV": 2.23, "interface_energy_J_per_m2": 1.14, "interface_energy_with_no_reservoir_J_per_m2": 1.75, "values_are": "means over the cells", "cells_without_a_result": 0, "barrier_standard_error_eV": 0.08, "barrier_standard_error_is": "from the difference between a cell's two interfaces", "chemical_potentials_against_the_elements_eV": {"Ga": -0.53, "P": -0.53, "W": -0.3, "Ir": -0.3}, "cells": [{"contact_face": "(101)", "contact_strains_percent": [3.7, -1.5], "area_angstrom2": 74.3, "formula": "Ga40Ir40P47W32", "electron_barrier_eV": 1.22, "hole_barrier_eV": 1.01, "interface_energy_J_per_m2": 1.03, "rough_electron_barriers_at_the_semiconductors_upper_and_lower_faces_from_the_field_in_its_middle_eV": [1.42, 1.02], "k_mesh": [6, 2, 1], "largest_force_eV_per_angstrom": 0.056, "relaxation_settled": true, "thickest_mixed_layer_angstrom": 0.0, "contact_atoms": 72, "contact_atoms_over_3.6_angstrom_from_the_semiconductors": 44, "structure_from_the_learned_potential": {"lattice_angstrom": [[3.854, 3.854, 0.0], [-11.561, 7.707, 0.0], [1.934, -1.516, 37.877]], "species": ["Ir", "Ir", "Ir", "Ir", "W", "W", "W", "W", "W", "W", "W", "W", "Ir", "Ir", "Ir", "Ir", "Ir", "Ir", "Ir", "Ir", "P", "P", "P", "P", "P", "P", "Ga", "Ga", "Ga", "Ga", "Ga", "P", "P", "P", "P", "P", "Ga", "Ga", "Ga", "Ga", "Ga", "P", "P", "P", "P", "P", "Ga", "Ga", "Ga", "Ga", "Ga", "P", "P", "P", "P", "P", "Ga", "Ga", "Ga", "Ga", "Ga", "P", "P", "P", "P", "P", "Ga", "Ga", "Ga", "Ga", "Ga", "P", "P", "P", "P", "P", "Ga", "Ga", "Ga", "Ga", "Ga", "P", "P", "P", "P", "P", "Ga", "Ga", "Ga", "Ga", "Ga", "P", "P", "P", "P", "P", "Ga", "Ga", "Ga", "Ga", "Ga", "P", "P", "P", "P", "P", "P", "Ir", "Ir", "Ir", "Ir", "Ir", "Ir", "Ir", "Ir", "W", "W", "W", "W", "W", "W", "W", "W", "Ir", "Ir", "Ir", "Ir", "Ir", "Ir", "Ir", "Ir", "W", "W", "W", "W", "W", "W", "W", "W", "Ir", "Ir", "Ir", "Ir", "Ir", "Ir", "Ir", "Ir", "W", "W", "W", "W", "W", "W", "W", "W", "Ir", "Ir", "Ir", "Ir"], "cartesian_positions_angstrom": [[-2.034, 2.311, -14.84], [-4.927, 9.052, -14.789], [-0.107, 4.231, -14.807], [-6.845, 7.11, -14.726], [-0.634, 6.658, -13.757], [-7.378, 9.571, -13.698], [-9.284, 7.66, -13.643], [-2.567, 4.769, -13.649], [0.242, 1.99, -13.174], [2.204, 3.87, -13.12], [-4.613, 6.799, -13.048], [-6.439, 4.767, -13.01], [-2.236, 2.53, -12.164], [-5.115, 9.271, -12.104], [-0.317, 4.462, -12.1], [-7.098, 7.345, -11.98], [-10.967, 7.401, -11.614], [-4.172, 4.398, -11.571], [-9.077, 9.348, -11.521], [-2.262, 6.341, -11.472], [0.661, 2.871, -10.752], [-0.825, 1.297, -10.733], [-4.399, 6.492, -10.649], [-6.968, 9.209, -10.549], [-0.048, 6.175, -10.507], [-7.683, 5.903, -10.227], [-2.04, 5.854, -9.009], [-9.453, 9.581, -8.995], [-5.8, 5.764, -8.847], [-2.192, 1.849, -8.805], [-5.622, 9.628, -8.677], [-1.924, 3.889, -7.624], [-1.91, 7.684, -7.51], [1.929, 3.767, -7.504], [-9.669, 7.754, -7.478], [-5.764, 7.666, -7.411], [-7.733, 11.575, -6.106], [-3.824, 7.703, -6.099], [-7.721, 7.716, -6.107], [-0.019, 3.835, -6.152], [-3.821, 3.858, -6.15], [0.0, 1.927, -4.769], [-7.708, 5.781, -4.769], [-7.708, 9.634, -4.769], [0.0, 5.781, -4.769], [-3.854, 5.781, -4.769], [-5.781, 9.634, -3.406], [-1.927, 5.781, -3.406], [-5.781, 5.781, -3.406], [1.927, 1.927, -3.406], [-1.927, 1.927, -3.406], [-9.634, 7.708, -2.044], [-1.927, 7.708, -2.044], [-5.781, 7.708, -2.044], [1.927, 3.854, -2.044], [-1.927, 3.854, -2.044], [-3.854, 7.708, -0.681], [0.0, 3.854, -0.681], [-3.854, 3.854, -0.681], [-7.708, 7.708, -0.681], [3.854, 3.854, -0.681], [-7.708, 5.781, 0.681], [0.0, 5.781, 0.681], [-3.854, 5.781, 0.681], [-7.708, 9.634, 0.681], [0.0, 1.927, 0.681], [-1.927, 5.781, 2.044], [-9.634, 9.634, 2.044], [-1.927, 1.927, 2.044], [-5.781, 5.781, 2.044], [-5.781, 9.634, 2.044], [-1.927, 7.708, 3.406], [1.927, 3.854, 3.406], [-1.927, 3.854, 3.406], [-5.781, 7.708, 3.406], [-9.634, 7.708, 3.406], [0.0, 3.854, 4.769], [-7.708, 7.708, 4.769], [3.854, 3.854, 4.769], [-3.854, 3.854, 4.769], [-3.854, 7.708, 4.769], [-0.002, 5.793, 6.18], [-7.717, 9.627, 6.129], [-0.072, 1.935, 6.113], [-3.826, 5.77, 6.136], [-7.654, 5.775, 6.108], [-5.723, 9.616, 7.427], [1.844, 1.944, 7.432], [-5.735, 5.785, 7.498], [-1.935, 5.781, 7.541], [-1.931, 1.921, 7.585], [-9.686, 7.696, 8.72], [-5.751, 7.718, 8.859], [-2.0, 7.736, 8.894], [1.879, 3.8, 8.901], [-1.876, 3.886, 9.003], [-7.785, 8.269, 9.974], [-7.688, 10.803, 9.995], [-3.904, 3.696, 10.188], [-3.922, 8.022, 10.347], [0.047, 3.72, 10.453], [0.586, 5.914, 11.882], [-7.987, 6.826, 11.881], [-4.334, 5.166, 12.097], [-11.147, 8.04, 12.098], [-2.756, 6.669, 12.152], [-9.564, 9.632, 12.184], [-3.982, 8.522, 12.857], [0.765, 3.739, 12.87], [-1.161, 1.825, 12.933], [-5.926, 6.627, 12.964], [-9.795, 6.629, 13.421], [-1.135, 5.686, 13.477], [-7.852, 8.595, 13.463], [-3.054, 3.768, 13.518], [3.079, 3.407, 14.423], [-5.584, 4.374, 14.465], [1.197, 1.432, 14.51], [-3.611, 6.261, 14.529], [-0.817, 3.454, 15.029], [-5.61, 8.275, 15.024], [-7.578, 6.352, 15.062], [1.093, 5.375, 15.088], [-10.029, 6.866, 16.144], [-1.352, 5.908, 16.178], [-8.089, 8.799, 16.164], [-3.276, 3.978, 16.202], [-5.296, 5.986, 16.607], [1.453, 3.095, 16.599], [-3.357, 7.918, 16.614], [-0.485, 1.165, 16.598], [-5.831, 8.449, 17.757], [0.909, 5.563, 17.78], [-7.766, 6.529, 17.758], [-1.016, 3.636, 17.762], [-3.035, 5.661, 18.282], [-7.849, 10.47, 18.257], [-4.963, 3.733, 18.285], [-9.776, 8.542, 18.256], [-5.491, 6.183, 19.388], [1.251, 3.291, 19.378], [-3.564, 8.112, 19.394], [-0.673, 1.371, 19.376], [-7.518, 8.21, 19.862], [-0.787, 5.329, 19.883], [-5.591, 10.137, 19.869], [-2.705, 3.402, 19.884], [-8.05, 10.666, 20.962], [-5.164, 3.929, 21.004], [-9.976, 8.741, 20.958], [-3.244, 5.854, 21.003], [-5.245, 7.862, 21.497], [1.477, 4.996, 21.462], [-7.177, 5.944, 21.506], [-0.448, 3.069, 21.499], [-7.717, 8.414, 22.635], [-0.989, 5.532, 22.679], [-9.643, 6.481, 22.644], [-2.92, 3.598, 22.683]]}, "structure_relaxed_in_r2scan": {"lattice_angstrom": [[3.854, 3.854, 0.0], [-11.561, 7.707, 0.0], [1.926, -1.519, 37.893]], "species": ["Ir", "Ir", "Ir", "Ir", "W", "W", "W", "W", "W", "W", "W", "W", "Ir", "Ir", "Ir", "Ir", "Ir", "Ir", "Ir", "Ir", "P", "P", "P", "P", "P", "P", "Ga", "Ga", "Ga", "Ga", "Ga", "P", "P", "P", "P", "P", "Ga", "Ga", "Ga", "Ga", "Ga", "P", "P", "P", "P", "P", "Ga", "Ga", "Ga", "Ga", "Ga", "P", "P", "P", "P", "P", "Ga", "Ga", "Ga", "Ga", "Ga", "P", "P", "P", "P", "P", "Ga", "Ga", "Ga", "Ga", "Ga", "P", "P", "P", "P", "P", "Ga", "Ga", "Ga", "Ga", "Ga", "P", "P", "P", "P", "P", "Ga", "Ga", "Ga", "Ga", "Ga", "P", "P", "P", "P", "P", "Ga", "Ga", "Ga", "Ga", "Ga", "P", "P", "P", "P", "P", "P", "Ir", "Ir", "Ir", "Ir", "Ir", "Ir", "Ir", "Ir", "W", "W", "W", "W", "W", "W", "W", "W", "Ir", "Ir", "Ir", "Ir", "Ir", "Ir", "Ir", "Ir", "W", "W", "W", "W", "W", "W", "W", "W", "Ir", "Ir", "Ir", "Ir", "Ir", "Ir", "Ir", "Ir", "W", "W", "W", "W", "W", "W", "W", "W", "Ir", "Ir", "Ir", "Ir"], "cartesian_positions_angstrom": [[-1.998, 2.324, -14.833], [-4.892, 9.076, -14.801], [-0.078, 4.252, -14.821], [-6.818, 7.136, -14.731], [-0.558, 6.676, -13.805], [-7.362, 9.599, -13.696], [-9.264, 7.665, -13.663], [-2.542, 4.814, -13.682], [0.264, 2.035, -13.16], [2.228, 3.909, -13.097], [-4.601, 6.821, -13.048], [-6.437, 4.808, -13.002], [-2.211, 2.584, -12.162], [-5.104, 9.312, -12.114], [-0.308, 4.507, -12.128], [-7.077, 7.39, -11.951], [-10.957, 7.45, -11.62], [-4.181, 4.437, -11.619], [-9.086, 9.392, -11.506], [-2.259, 6.372, -11.468], [0.655, 2.959, -10.735], [-0.801, 1.349, -10.733], [-4.396, 6.5, -10.635], [-6.944, 9.251, -10.574], [-0.058, 6.236, -10.534], [-7.699, 5.945, -10.225], [-2.048, 5.832, -9.001], [-9.483, 9.516, -8.999], [-5.806, 5.762, -8.876], [-2.22, 1.826, -8.83], [-5.634, 9.636, -8.673], [-1.935, 3.859, -7.627], [-1.913, 7.689, -7.519], [1.915, 3.744, -7.519], [-9.673, 7.739, -7.445], [-5.768, 7.662, -7.425], [-7.754, 11.574, -6.108], [-3.83, 7.702, -6.111], [-7.713, 7.715, -6.106], [-0.024, 3.831, -6.161], [-3.83, 3.854, -6.155], [0.0, 1.927, -4.769], [-7.708, 5.781, -4.769], [-7.708, 9.634, -4.769], [0.0, 5.781, -4.769], [-3.854, 5.781, -4.769], [-5.781, 9.634, -3.406], [-1.927, 5.781, -3.406], [-5.781, 5.781, -3.406], [1.927, 1.927, -3.406], [-1.927, 1.927, -3.406], [-9.634, 7.708, -2.044], [-1.927, 7.708, -2.044], [-5.781, 7.708, -2.044], [1.927, 3.854, -2.044], [-1.927, 3.854, -2.044], [-3.854, 7.708, -0.681], [0.0, 3.854, -0.681], [-3.854, 3.854, -0.681], [-7.708, 7.708, -0.681], [3.854, 3.854, -0.681], [-7.708, 5.781, 0.681], [0.0, 5.781, 0.681], [-3.854, 5.781, 0.681], [-7.708, 9.634, 0.681], [0.0, 1.927, 0.681], [-1.927, 5.781, 2.044], [-9.634, 9.634, 2.044], [-1.927, 1.927, 2.044], [-5.781, 5.781, 2.044], [-5.781, 9.634, 2.044], [-1.927, 7.708, 3.406], [1.927, 3.854, 3.406], [-1.927, 3.854, 3.406], [-5.781, 7.708, 3.406], [-9.634, 7.708, 3.406], [0.0, 3.854, 4.769], [-7.708, 7.708, 4.769], [3.854, 3.854, 4.769], [-3.854, 3.854, 4.769], [-3.854, 7.708, 4.769], [-0.005, 5.787, 6.176], [-7.734, 9.626, 6.122], [-0.081, 1.931, 6.116], [-3.836, 5.764, 6.134], [-7.66, 5.771, 6.101], [-5.74, 9.604, 7.408], [1.833, 1.941, 7.442], [-5.746, 5.743, 7.498], [-1.941, 5.767, 7.542], [-1.949, 1.899, 7.596], [-9.707, 7.676, 8.707], [-5.774, 7.695, 8.818], [-2.032, 7.704, 8.917], [1.85, 3.779, 8.931], [-1.902, 3.868, 8.994], [-7.787, 8.237, 9.929], [-7.7, 10.759, 9.995], [-3.914, 3.678, 10.2], [-4.004, 8.006, 10.349], [-0.021, 3.584, 10.486], [0.612, 5.922, 11.902], [-7.962, 6.872, 11.901], [-4.3, 5.226, 12.081], [-11.074, 8.108, 12.068], [-2.686, 6.698, 12.151], [-9.492, 9.671, 12.17], [-3.957, 8.542, 12.833], [0.799, 3.756, 12.873], [-1.115, 1.841, 12.906], [-5.9, 6.665, 12.967], [-9.791, 6.641, 13.375], [-1.112, 5.696, 13.477], [-7.838, 8.624, 13.468], [-3.016, 3.803, 13.484], [3.076, 3.454, 14.428], [-5.56, 4.406, 14.441], [1.218, 1.464, 14.502], [-3.588, 6.298, 14.513], [-0.782, 3.449, 15.026], [-5.602, 8.29, 15.045], [-7.559, 6.372, 15.062], [1.11, 5.429, 15.09], [-10.016, 6.896, 16.12], [-1.336, 5.936, 16.164], [-8.073, 8.818, 16.151], [-3.269, 4.009, 16.168], [-5.277, 5.998, 16.597], [1.483, 3.105, 16.586], [-3.328, 7.926, 16.596], [-0.459, 1.178, 16.587], [-5.822, 8.477, 17.778], [0.926, 5.595, 17.77], [-7.753, 6.561, 17.743], [-1.014, 3.68, 17.774], [-3.014, 5.676, 18.28], [-7.821, 10.482, 18.256], [-4.937, 3.741, 18.278], [-9.762, 8.565, 18.263], [-5.482, 6.209, 19.384], [1.263, 3.314, 19.368], [-3.554, 8.139, 19.392], [-0.664, 1.395, 19.369], [-7.494, 8.226, 19.873], [-0.766, 5.349, 19.892], [-5.566, 10.153, 19.876], [-2.684, 3.419, 19.889], [-8.039, 10.696, 20.963], [-5.158, 3.963, 21.004], [-9.963, 8.771, 20.957], [-3.226, 5.879, 20.996], [-5.223, 7.885, 21.514], [1.489, 5.017, 21.469], [-7.16, 5.965, 21.507], [-0.426, 3.084, 21.491], [-7.72, 8.459, 22.658], [-0.984, 5.575, 22.702], [-9.647, 6.512, 22.664], [-2.926, 3.644, 22.706]]}}, {"contact_face": "(001)", "contact_strains_percent": [2.0, -1.5], "area_angstrom2": 74.3, "formula": "Ga40Ir42P46W36", "electron_barrier_eV": 1.34, "hole_barrier_eV": 0.89, "interface_energy_J_per_m2": 1.16, "rough_electron_barriers_at_the_semiconductors_upper_and_lower_faces_from_the_field_in_its_middle_eV": [1.6, 1.08], "k_mesh": [6, 2, 1], "largest_force_eV_per_angstrom": 0.084, "relaxation_settled": true, "thickest_mixed_layer_angstrom": 0.6, "contact_atoms": 78, "contact_atoms_over_3.6_angstrom_from_the_semiconductors": 48, "structure_from_the_learned_potential": {"lattice_angstrom": [[3.854, 3.854, 0.0], [-11.561, 7.707, 0.0], [2.027, 0.003, 38.516]], "species": ["Ir", "Ir", "Ir", "Ir", "Ir", "Ir", "W", "W", "W", "W", "W", "W", "W", "W", "W", "W", "W", "W", "Ir", "Ir", "Ir", "Ir", "Ir", "Ir", "P", "P", "P", "P", "P", "P", "Ga", "Ga", "Ga", "Ga", "Ga", "P", "P", "P", "P", "P", "Ga", "Ga", "Ga", "Ga", "Ga", "P", "P", "P", "P", "P", "Ga", "Ga", "Ga", "Ga", "Ga", "P", "P", "P", "P", "P", "Ga", "Ga", "Ga", "Ga", "Ga", "P", "P", "P", "P", "P", "Ga", "Ga", "Ga", "Ga", "Ga", "P", "P", "P", "P", "P", "Ga", "Ga", "Ga", "Ga", "Ga", "P", "P", "P", "P", "P", "Ga", "Ga", "Ga", "Ga", "Ga", "P", "P", "P", "P", "P", "Ga", "Ga", "Ga", "Ga", "Ga", "Ir", "P", "P", "P", "P", "P", "Ir", "Ir", "Ir", "Ir", "Ir", "Ir", "Ir", "Ir", "Ir", "Ir", "Ir", "W", "W", "W", "W", "W", "W", "W", "W", "W", "W", "W", "W", "Ir", "Ir", "Ir", "Ir", "Ir", "Ir", "Ir", "Ir", "Ir", "Ir", "Ir", "Ir", "W", "W", "W", "W", "W", "W", "W", "W", "W", "W", "W", "W", "Ir", "Ir", "Ir", "Ir", "Ir", "Ir"], "cartesian_positions_angstrom": [[-0.969, 4.809, -15.091], [-2.881, 2.9, -15.093], [-6.11, 6.119, -14.99], [-9.3, 9.296, -14.986], [-4.191, 8.042, -14.983], [-7.364, 11.227, -14.98], [1.634, 4.159, -14.34], [-1.623, 7.408, -14.343], [-0.296, 2.233, -14.296], [-3.549, 5.481, -14.299], [-6.747, 8.68, -14.231], [-8.656, 6.739, -14.229], [0.003, 5.781, -12.854], [-1.923, 3.855, -12.749], [-7.026, 5.101, -12.603], [-8.378, 10.318, -12.6], [-5.09, 7.041, -12.575], [-10.317, 8.379, -12.572], [-1.359, 1.342, -11.932], [-2.492, 6.37, -11.934], [-4.42, 4.424, -11.909], [0.576, 3.284, -11.912], [-7.703, 7.707, -11.835], [-5.777, 9.633, -11.855], [-3.086, 2.778, -10.65], [-0.786, 4.916, -10.652], [-7.76, 9.526, -10.36], [-7.65, 5.888, -10.362], [-4.282, 6.114, -10.336], [0.435, 1.59, -10.341], [-5.78, 9.634, -8.958], [-2.278, 5.795, -8.921], [-1.58, 1.906, -8.93], [-9.473, 9.583, -8.717], [-5.939, 5.831, -8.717], [-1.925, 3.85, -7.54], [1.932, 3.882, -7.523], [-1.93, 7.677, -7.522], [-9.612, 7.634, -7.463], [-5.8, 7.779, -7.462], [-7.706, 11.562, -6.124], [-3.85, 7.709, -6.123], [-7.706, 7.708, -6.095], [-0.017, 3.88, -6.141], [-3.834, 3.828, -6.14], [0.0, 1.927, -4.769], [-7.708, 5.781, -4.769], [-7.708, 9.634, -4.769], [0.0, 5.781, -4.769], [-3.854, 5.781, -4.769], [-5.781, 9.634, -3.406], [-1.927, 5.781, -3.406], [-5.781, 5.781, -3.406], [1.927, 1.927, -3.406], [-1.927, 1.927, -3.406], [-9.634, 7.708, -2.044], [-1.927, 7.708, -2.044], [-5.781, 7.708, -2.044], [1.927, 3.854, -2.044], [-1.927, 3.854, -2.044], [-3.854, 7.708, -0.681], [0.0, 3.854, -0.681], [-3.854, 3.854, -0.681], [-7.708, 7.708, -0.681], [3.854, 3.854, -0.681], [-7.708, 5.781, 0.681], [0.0, 5.781, 0.681], [-3.854, 5.781, 0.681], [-7.708, 9.634, 0.681], [0.0, 1.927, 0.681], [-1.927, 5.781, 2.044], [-9.634, 9.634, 2.044], [-1.927, 1.927, 2.044], [-5.781, 5.781, 2.044], [-5.781, 9.634, 2.044], [-1.927, 7.708, 3.406], [1.927, 3.854, 3.406], [-1.927, 3.854, 3.406], [-5.781, 7.708, 3.406], [-9.634, 7.708, 3.406], [0.0, 3.854, 4.769], [-7.708, 7.708, 4.769], [3.854, 3.854, 4.769], [-3.854, 3.854, 4.769], [-3.854, 7.708, 4.769], [0.015, 5.779, 6.178], [-7.716, 9.632, 6.101], [-0.037, 1.943, 6.173], [-3.835, 5.77, 6.115], [-7.703, 5.779, 6.093], [-5.782, 9.576, 7.43], [-5.773, 5.81, 7.44], [1.933, 1.959, 7.475], [-1.93, 5.734, 7.532], [-1.94, 1.976, 7.641], [-9.523, 7.658, 8.707], [-2.052, 7.726, 8.734], [2.042, 3.84, 8.918], [-5.73, 7.694, 8.865], [-2.036, 3.921, 9.049], [-4.132, 3.912, 10.202], [-11.278, 7.713, 10.216], [-7.678, 7.408, 10.186], [-3.778, 7.826, 10.336], [0.537, 3.726, 10.748], [-1.781, 3.997, 11.473], [-6.026, 9.951, 11.797], [-5.288, 5.422, 11.816], [-8.725, 8.846, 11.837], [-2.546, 6.159, 11.918], [-1.824, 1.779, 12.081], [-7.579, 5.765, 12.098], [-0.275, 6.292, 12.197], [0.602, 1.52, 12.207], [-5.676, 7.698, 12.223], [2.621, 3.383, 12.276], [-9.23, 7.416, 13.744], [-5.937, 4.148, 13.756], [-7.299, 9.338, 13.786], [-4.039, 6.114, 13.786], [-0.874, 2.954, 13.974], [1.066, 4.801, 14.039], [-4.694, 8.668, 14.549], [-6.654, 6.747, 14.555], [-1.501, 5.473, 14.585], [-3.432, 3.568, 14.584], [-0.174, 0.337, 14.632], [1.72, 2.267, 14.639], [-5.036, 5.154, 16.198], [-8.236, 8.351, 16.235], [0.106, 3.853, 16.341], [-3.112, 7.085, 16.226], [-6.307, 10.279, 16.226], [-1.816, 1.94, 16.285], [-7.601, 5.788, 16.951], [0.764, 1.286, 17.001], [-2.473, 4.52, 16.986], [-5.677, 7.717, 16.949], [2.695, 3.217, 16.999], [-0.546, 6.45, 16.942], [-5.999, 4.189, 18.662], [-9.199, 7.385, 18.674], [-0.86, 2.898, 18.694], [-4.077, 6.118, 18.663], [-7.27, 9.312, 18.672], [1.068, 4.834, 18.686], [-6.633, 6.75, 19.399], [1.727, 2.247, 19.397], [-1.507, 5.483, 19.387], [-4.708, 8.678, 19.4], [-0.201, 0.321, 19.405], [-3.436, 3.554, 19.392], [-5.039, 5.154, 21.076], [-8.234, 8.348, 21.076], [0.105, 3.862, 21.04], [-3.113, 7.083, 21.069], [-6.308, 10.276, 21.082], [-1.822, 1.936, 21.059], [-7.601, 5.788, 21.815], [0.761, 1.286, 21.784], [-2.47, 4.517, 21.772], [-5.674, 7.715, 21.812], [2.682, 3.207, 21.78], [-0.549, 6.438, 21.779]]}, "structure_relaxed_in_r2scan": {"lattice_angstrom": [[3.854, 3.854, 0.0], [-11.561, 7.707, 0.0], [2.003, 0.024, 38.519]], "species": ["Ir", "Ir", "Ir", "Ir", "Ir", "Ir", "W", "W", "W", "W", "W", "W", "W", "W", "W", "W", "W", "W", "Ir", "Ir", "Ir", "Ir", "Ir", "Ir", "P", "P", "P", "P", "P", "P", "Ga", "Ga", "Ga", "Ga", "Ga", "P", "P", "P", "P", "P", "Ga", "Ga", "Ga", "Ga", "Ga", "P", "P", "P", "P", "P", "Ga", "Ga", "Ga", "Ga", "Ga", "P", "P", "P", "P", "P", "Ga", "Ga", "Ga", "Ga", "Ga", "P", "P", "P", "P", "P", "Ga", "Ga", "Ga", "Ga", "Ga", "P", "P", "P", "P", "P", "Ga", "Ga", "Ga", "Ga", "Ga", "P", "P", "P", "P", "P", "Ga", "Ga", "Ga", "Ga", "Ga", "P", "P", "P", "P", "P", "Ga", "Ga", "Ga", "Ga", "Ga", "Ir", "P", "P", "P", "P", "P", "Ir", "Ir", "Ir", "Ir", "Ir", "Ir", "Ir", "Ir", "Ir", "Ir", "Ir", "W", "W", "W", "W", "W", "W", "W", "W", "W", "W", "W", "W", "Ir", "Ir", "Ir", "Ir", "Ir", "Ir", "Ir", "Ir", "Ir", "Ir", "Ir", "Ir", "W", "W", "W", "W", "W", "W", "W", "W", "W", "W", "W", "W", "Ir", "Ir", "Ir", "Ir", "Ir", "Ir"], "cartesian_positions_angstrom": [[-0.972, 4.814, -15.074], [-2.879, 2.898, -15.076], [-6.109, 6.114, -15.003], [-9.304, 9.304, -14.999], [-4.189, 8.038, -15.001], [-7.369, 11.232, -14.998], [1.615, 4.177, -14.36], [-1.612, 7.388, -14.36], [-0.295, 2.244, -14.291], [-3.555, 5.468, -14.292], [-6.747, 8.665, -14.245], [-8.665, 6.751, -14.245], [0.001, 5.784, -12.798], [-1.927, 3.855, -12.734], [-7.047, 5.126, -12.641], [-8.365, 10.292, -12.638], [-5.113, 7.042, -12.61], [-10.299, 8.376, -12.609], [-1.332, 1.312, -11.928], [-2.519, 6.397, -11.93], [-4.466, 4.451, -11.919], [0.615, 3.261, -11.918], [-7.704, 7.708, -11.844], [-5.78, 9.637, -11.836], [-3.043, 2.866, -10.672], [-0.81, 4.845, -10.674], [-7.767, 9.52, -10.376], [-7.647, 5.894, -10.378], [-4.259, 6.139, -10.333], [0.403, 1.575, -10.331], [-5.78, 9.634, -8.966], [-2.24, 5.775, -8.949], [-1.615, 1.933, -8.947], [-9.48, 9.607, -8.728], [-5.935, 5.809, -8.729], [-1.927, 3.854, -7.521], [1.926, 3.9, -7.532], [-1.927, 7.662, -7.532], [-9.608, 7.649, -7.474], [-5.807, 7.766, -7.474], [-7.709, 11.564, -6.135], [-3.853, 7.704, -6.135], [-7.708, 7.708, -6.098], [-0.012, 3.881, -6.139], [-3.843, 3.827, -6.139], [0.0, 1.927, -4.769], [-7.708, 5.781, -4.769], [-7.708, 9.634, -4.769], [0.0, 5.781, -4.769], [-3.854, 5.781, -4.769], [-5.781, 9.634, -3.406], [-1.927, 5.781, -3.406], [-5.781, 5.781, -3.406], [1.927, 1.927, -3.406], [-1.927, 1.927, -3.406], [-9.634, 7.708, -2.044], [-1.927, 7.708, -2.044], [-5.781, 7.708, -2.044], [1.927, 3.854, -2.044], [-1.927, 3.854, -2.044], [-3.854, 7.708, -0.681], [0.0, 3.854, -0.681], [-3.854, 3.854, -0.681], [-7.708, 7.708, -0.681], [3.854, 3.854, -0.681], [-7.708, 5.781, 0.681], [0.0, 5.781, 0.681], [-3.854, 5.781, 0.681], [-7.708, 9.634, 0.681], [0.0, 1.927, 0.681], [-1.927, 5.781, 2.044], [-9.634, 9.634, 2.044], [-1.927, 1.927, 2.044], [-5.781, 5.781, 2.044], [-5.781, 9.634, 2.044], [-1.927, 7.708, 3.406], [1.927, 3.854, 3.406], [-1.927, 3.854, 3.406], [-5.781, 7.708, 3.406], [-9.634, 7.708, 3.406], [0.0, 3.854, 4.769], [-7.708, 7.708, 4.769], [3.854, 3.854, 4.769], [-3.854, 3.854, 4.769], [-3.854, 7.708, 4.769], [0.018, 5.781, 6.163], [-7.696, 9.628, 6.1], [-0.027, 1.944, 6.156], [-3.838, 5.768, 6.122], [-7.699, 5.778, 6.104], [-5.773, 9.569, 7.453], [-5.773, 5.797, 7.462], [1.944, 1.948, 7.45], [-1.922, 5.73, 7.526], [-1.931, 1.996, 7.609], [-9.526, 7.669, 8.7], [-2.063, 7.706, 8.742], [2.064, 3.846, 8.857], [-5.736, 7.681, 8.89], [-2.067, 3.918, 9.03], [-4.134, 3.931, 10.206], [-11.29, 7.745, 10.192], [-7.703, 7.446, 10.191], [-3.774, 7.767, 10.362], [0.59, 3.769, 10.682], [-1.726, 3.953, 11.44], [-6.03, 9.953, 11.796], [-5.312, 5.442, 11.82], [-8.773, 8.903, 11.851], [-2.543, 6.092, 11.97], [-1.868, 1.794, 12.082], [-7.597, 5.75, 12.082], [-0.291, 6.287, 12.178], [0.549, 1.615, 12.137], [-5.735, 7.709, 12.189], [2.636, 3.426, 12.264], [-9.283, 7.452, 13.681], [-5.965, 4.152, 13.744], [-7.328, 9.352, 13.785], [-4.088, 6.152, 13.778], [-0.901, 2.963, 13.99], [1.024, 4.807, 14.037], [-4.742, 8.693, 14.528], [-6.687, 6.758, 14.534], [-1.533, 5.493, 14.587], [-3.466, 3.57, 14.593], [-0.21, 0.349, 14.632], [1.704, 2.282, 14.628], [-5.068, 5.17, 16.18], [-8.263, 8.376, 16.219], [0.076, 3.87, 16.36], [-3.15, 7.103, 16.235], [-6.341, 10.296, 16.224], [-1.855, 1.959, 16.265], [-7.632, 5.806, 16.948], [0.734, 1.303, 17.001], [-2.506, 4.533, 16.981], [-5.71, 7.732, 16.946], [2.661, 3.238, 16.994], [-0.575, 6.464, 16.96], [-6.031, 4.213, 18.645], [-9.228, 7.402, 18.659], [-0.894, 2.916, 18.689], [-4.11, 6.132, 18.649], [-7.299, 9.33, 18.654], [1.039, 4.85, 18.685], [-6.672, 6.778, 19.403], [1.706, 2.26, 19.397], [-1.552, 5.502, 19.384], [-4.738, 8.693, 19.4], [-0.229, 0.344, 19.416], [-3.469, 3.568, 19.409], [-5.068, 5.169, 21.065], [-8.265, 8.369, 21.061], [0.078, 3.882, 21.03], [-3.14, 7.097, 21.049], [-6.337, 10.297, 21.064], [-1.848, 1.954, 21.057], [-7.629, 5.803, 21.807], [0.734, 1.306, 21.798], [-2.5, 4.533, 21.788], [-5.703, 7.732, 21.812], [2.655, 3.228, 21.795], [-0.578, 6.453, 21.79]]}}, {"contact_face": "(001)", "contact_strains_percent": [4.1, -0.8], "area_angstrom2": 89.1, "formula": "Ga55Ir42P60W28", "electron_barrier_eV": 1.36, "hole_barrier_eV": 0.88, "interface_energy_J_per_m2": 1.23, "k_mesh": [6, 2, 1], "largest_force_eV_per_angstrom": 0.099, "relaxation_settled": true, "thickest_mixed_layer_angstrom": 1.3, "contact_atoms": 70, "contact_atoms_over_3.6_angstrom_from_the_semiconductors": 35, "structure_from_the_learned_potential": {"lattice_angstrom": [[3.854, 3.854, 0.0], [-11.561, 11.561, 0.0], [-3.719, 6.351, 37.597]], "species": ["W", "W", "W", "W", "W", "W", "W", "Ir", "Ir", "Ir", "Ir", "Ir", "Ir", "Ir", "Ir", "Ir", "Ir", "Ir", "Ir", "P", "Ir", "Ir", "P", "P", "P", "P", "Ir", "P", "Ga", "Ga", "Ga", "Ga", "Ga", "Ga", "P", "P", "P", "P", "P", "P", "Ga", "Ga", "Ga", "Ga", "Ga", "Ga", "P", "P", "P", "P", "P", "P", "Ga", "Ga", "Ga", "Ga", "Ga", "Ga", "P", "P", "P", "P", "P", "P", "Ga", "Ga", "Ga", "Ga", "Ga", "Ga", "P", "P", "P", "P", "P", "P", "Ga", "Ga", "Ga", "Ga", "Ga", "Ga", "P", "P", "P", "P", "P", "P", "Ga", "Ga", "Ga", "Ga", "Ga", "Ga", "P", "P", "P", "P", "P", "P", "Ga", "Ga", "Ga", "Ga", "Ga", "Ga", "P", "P", "P", "P", "P", "P", "Ga", "Ga", "Ga", "Ga", "Ga", "Ga", "P", "P", "P", "P", "P", "P", "Ga", "Ga", "Ga", "Ga", "Ga", "Ga", "P", "P", "P", "Ir", "P", "P", "Ir", "Ga", "Ir", "Ir", "Ir", "Ir", "P", "Ir", "Ir", "Ir", "Ir", "Ir", "Ir", "Ir", "W", "W", "W", "W", "W", "W", "W", "W", "W", "W", "W", "W", "W", "W", "Ir", "Ir", "Ir", "Ir", "Ir", "Ir", "Ir", "Ir", "Ir", "Ir", "Ir", "Ir", "Ir", "Ir", "W", "W", "W", "W", "W", "W", "W"], "cartesian_positions_angstrom": [[-9.211, 11.121, -16.369], [0.719, 4.456, -16.325], [-2.019, 5.121, -16.307], [-6.449, 10.525, -16.287], [-4.73, 5.682, -16.279], [3.467, 3.972, -16.301], [-3.643, 10.048, -16.25], [-2.773, 7.63, -15.648], [-8.363, 8.591, -15.649], [1.555, 2.047, -15.668], [-0.057, 7.065, -15.601], [-1.176, 2.552, -15.564], [-5.541, 8.173, -15.548], [-7.264, 13.037, -15.547], [-7.933, 10.768, -14.067], [-0.64, 4.842, -14.028], [-10.626, 11.451, -14.003], [-3.258, 5.608, -13.97], [-2.249, 9.814, -13.953], [1.207, 6.15, -13.788], [-5.166, 10.337, -13.75], [2.025, 4.023, -13.736], [-5.367, 12.795, -13.544], [-9.524, 13.268, -13.396], [-2.293, 7.642, -13.066], [-5.62, 8.102, -13.05], [-7.435, 13.037, -12.623], [-2.248, 4.039, -12.589], [-6.901, 10.762, -11.828], [-3.758, 11.256, -11.783], [-0.247, 0.283, -11.77], [0.318, 3.988, -11.752], [-0.47, 7.74, -11.446], [-3.972, 7.669, -11.413], [-7.687, 13.688, -10.398], [0.023, 2.099, -10.332], [-7.633, 9.335, -10.212], [-0.03, 5.782, -10.214], [-3.822, 9.58, -10.101], [-3.988, 5.761, -10.089], [-9.64, 9.685, -8.982], [-9.592, 13.498, -8.985], [-1.91, 2.003, -8.909], [-1.957, 5.715, -8.848], [-5.774, 9.58, -8.796], [-1.973, 9.637, -8.688], [1.957, 3.869, -7.576], [-9.616, 11.588, -7.561], [-5.81, 11.596, -7.549], [-1.938, 7.649, -7.457], [-1.921, 3.84, -7.456], [-5.788, 7.711, -7.381], [-7.761, 7.716, -6.124], [-7.712, 11.568, -6.153], [-0.003, 7.7, -6.116], [-3.844, 7.7, -6.09], [0.014, 0.004, -6.168], [0.045, 3.857, -6.149], [-7.708, 9.634, -4.769], [-7.708, 13.488, -4.769], [-3.854, 5.781, -4.769], [-3.854, 9.634, -4.769], [0.0, 1.927, -4.769], [0.0, 5.781, -4.769], [-5.781, 5.781, -3.406], [-5.781, 9.634, -3.406], [1.927, 5.781, -3.406], [-1.927, 5.781, -3.406], [-9.634, 9.634, -3.406], [1.927, 1.927, -3.406], [-5.781, 7.708, -2.044], [-5.781, 11.561, -2.044], [-1.927, 3.854, -2.044], [-1.927, 7.708, -2.044], [-9.634, 11.561, -2.044], [1.927, 3.854, -2.044], [0.0, 7.708, -0.681], [-3.854, 7.708, -0.681], [0.0, 0.0, -0.681], [0.0, 3.854, -0.681], [-3.854, 11.561, -0.681], [-7.708, 11.561, -0.681], [-3.854, 5.781, 0.681], [-3.854, 9.634, 0.681], [0.0, 1.927, 0.681], [0.0, 5.781, 0.681], [-7.708, 9.634, 0.681], [-7.708, 13.488, 0.681], [1.927, 5.781, 2.044], [-1.927, 5.781, 2.044], [-9.634, 9.634, 2.044], [1.927, 1.927, 2.044], [-5.781, 5.781, 2.044], [-5.781, 9.634, 2.044], [-1.927, 3.854, 3.406], [-1.927, 7.708, 3.406], [-9.634, 11.561, 3.406], [1.927, 3.854, 3.406], [-5.781, 7.708, 3.406], [-5.781, 11.561, 3.406], [0.0, 0.0, 4.769], [0.0, 3.854, 4.769], [-3.854, 11.561, 4.769], [-7.708, 11.561, 4.769], [0.0, 7.708, 4.769], [-3.854, 7.708, 4.769], [0.031, 1.918, 6.122], [-0.009, 5.783, 6.114], [-7.688, 9.626, 6.159], [-7.724, 13.472, 6.152], [-3.88, 5.796, 6.116], [-3.859, 9.643, 6.13], [1.942, 5.737, 7.422], [-1.951, 5.866, 7.446], [-5.798, 5.843, 7.495], [-5.783, 13.426, 7.512], [-9.642, 13.436, 7.558], [-5.746, 9.661, 7.552], [-1.936, 3.864, 8.695], [-1.972, 7.781, 8.861], [1.962, 3.871, 8.87], [-9.666, 11.464, 8.903], [-5.762, 7.726, 8.918], [-5.789, 11.552, 8.958], [-0.05, 3.918, 10.051], [-3.812, 3.823, 10.076], [-7.694, 15.046, 10.328], [-7.681, 8.076, 10.33], [-7.788, 11.494, 10.381], [-3.858, 7.721, 10.396], [-0.434, 5.775, 11.69], [-2.633, 6.045, 11.774], [0.711, 1.474, 12.014], [-8.266, 13.313, 12.087], [-2.968, 10.463, 12.179], [-5.97, 10.888, 12.232], [-7.797, 9.565, 12.349], [2.062, 3.775, 12.464], [-0.38, 3.487, 12.473], [-4.879, 8.921, 12.467], [-3.347, 3.953, 12.507], [-2.209, 8.332, 12.572], [-10.044, 10.126, 12.752], [-9.86, 12.212, 14.06], [-4.353, 11.183, 14.086], [-7.138, 11.715, 14.128], [-5.464, 6.74, 14.139], [0.06, 5.652, 14.183], [-2.737, 6.151, 14.183], [-0.96, 1.376, 14.185], [-6.298, 9.243, 14.813], [-1.89, 3.738, 14.85], [-3.581, 8.638, 14.85], [-7.965, 14.178, 14.858], [-0.814, 8.121, 14.865], [-8.979, 9.762, 14.936], [0.881, 3.211, 14.94], [-5.752, 11.405, 16.503], [-6.828, 7.031, 16.472], [-8.482, 12.0, 16.528], [1.458, 5.389, 16.516], [0.354, 0.95, 16.502], [-1.311, 5.919, 16.505], [-4.084, 6.471, 16.516], [-4.916, 8.959, 17.211], [-2.161, 8.406, 17.222], [-7.646, 9.498, 17.24], [2.283, 2.906, 17.232], [-6.551, 13.907, 17.231], [-0.48, 3.447, 17.235], [-3.253, 3.994, 17.235], [-4.356, 11.156, 18.915], [-5.466, 6.756, 18.898], [-7.099, 11.707, 18.92], [-1.033, 1.248, 18.931], [-9.845, 12.268, 18.934], [0.055, 5.641, 18.923], [-2.712, 6.183, 18.91], [-6.278, 9.224, 19.682], [-3.542, 8.662, 19.586], [-9.029, 9.787, 19.63], [0.909, 3.169, 19.639], [-7.914, 14.198, 19.671], [-1.893, 3.695, 19.66], [-0.771, 8.128, 19.636]]}, "structure_relaxed_in_r2scan": {"lattice_angstrom": [[3.854, 3.854, 0.0], [-11.561, 11.561, 0.0], [-3.767, 6.279, 37.596]], "species": ["W", "W", "W", "W", "W", "W", "W", "Ir", "Ir", "Ir", "Ir", "Ir", "Ir", "Ir", "Ir", "Ir", "Ir", "Ir", "Ir", "P", "Ir", "Ir", "P", "P", "P", "P", "Ir", "P", "Ga", "Ga", "Ga", "Ga", "Ga", "Ga", "P", "P", "P", "P", "P", "P", "Ga", "Ga", "Ga", "Ga", "Ga", "Ga", "P", "P", "P", "P", "P", "P", "Ga", "Ga", "Ga", "Ga", "Ga", "Ga", "P", "P", "P", "P", "P", "P", "Ga", "Ga", "Ga", "Ga", "Ga", "Ga", "P", "P", "P", "P", "P", "P", "Ga", "Ga", "Ga", "Ga", "Ga", "Ga", "P", "P", "P", "P", "P", "P", "Ga", "Ga", "Ga", "Ga", "Ga", "Ga", "P", "P", "P", "P", "P", "P", "Ga", "Ga", "Ga", "Ga", "Ga", "Ga", "P", "P", "P", "P", "P", "P", "Ga", "Ga", "Ga", "Ga", "Ga", "Ga", "P", "P", "P", "P", "P", "P", "Ga", "Ga", "Ga", "Ga", "Ga", "Ga", "P", "P", "P", "Ir", "P", "P", "Ir", "Ga", "Ir", "Ir", "Ir", "Ir", "P", "Ir", "Ir", "Ir", "Ir", "Ir", "Ir", "Ir", "W", "W", "W", "W", "W", "W", "W", "W", "W", "W", "W", "W", "W", "W", "Ir", "Ir", "Ir", "Ir", "Ir", "Ir", "Ir", "Ir", "Ir", "Ir", "Ir", "Ir", "Ir", "Ir", "W", "W", "W", "W", "W", "W", "W"], "cartesian_positions_angstrom": [[-9.222, 11.243, -16.355], [0.753, 4.627, -16.292], [-2.031, 5.223, -16.272], [-6.492, 10.628, -16.28], [-4.74, 5.78, -16.251], [3.432, 4.065, -16.292], [-3.634, 10.159, -16.238], [-2.811, 7.727, -15.602], [-8.365, 8.707, -15.656], [1.515, 2.137, -15.653], [-0.073, 7.173, -15.564], [-1.139, 2.747, -15.583], [-5.574, 8.282, -15.564], [-7.29, 13.122, -15.543], [-7.971, 10.887, -14.028], [-0.67, 5.006, -13.948], [-10.681, 11.505, -13.979], [-3.323, 5.645, -13.899], [-2.272, 9.926, -13.913], [1.29, 6.153, -13.844], [-5.203, 10.438, -13.734], [1.941, 3.99, -13.623], [-5.452, 12.905, -13.604], [-9.543, 13.264, -13.396], [-2.208, 7.675, -13.2], [-5.614, 8.194, -13.099], [-7.477, 13.184, -12.559], [-2.219, 4.016, -12.616], [-6.902, 10.848, -11.84], [-3.803, 11.279, -11.784], [-0.28, 0.306, -11.736], [0.315, 3.992, -11.694], [-0.465, 7.776, -11.516], [-3.949, 7.647, -11.514], [-7.684, 13.687, -10.312], [-0.003, 2.09, -10.286], [-7.634, 9.362, -10.246], [-0.051, 5.822, -10.221], [-3.799, 9.558, -10.148], [-3.979, 5.778, -10.125], [-9.615, 9.667, -8.948], [-9.613, 13.499, -8.94], [-1.943, 2.007, -8.888], [-1.965, 5.736, -8.852], [-5.76, 9.562, -8.829], [-1.967, 9.637, -8.713], [1.941, 3.878, -7.556], [-9.617, 11.576, -7.543], [-5.797, 11.57, -7.553], [-1.937, 7.662, -7.463], [-1.929, 3.858, -7.459], [-5.785, 7.707, -7.401], [-7.752, 7.714, -6.127], [-7.704, 11.567, -6.152], [-0.007, 7.7, -6.115], [-3.846, 7.7, -6.096], [0.006, 0.003, -6.162], [0.032, 3.858, -6.142], [-7.708, 9.634, -4.769], [-7.708, 13.488, -4.769], [-3.854, 5.781, -4.769], [-3.854, 9.634, -4.769], [0.0, 1.927, -4.769], [0.0, 5.781, -4.769], [-5.781, 5.781, -3.406], [-5.781, 9.634, -3.406], [1.927, 5.781, -3.406], [-1.927, 5.781, -3.406], [-9.634, 9.634, -3.406], [1.927, 1.927, -3.406], [-5.781, 7.708, -2.044], [-5.781, 11.561, -2.044], [-1.927, 3.854, -2.044], [-1.927, 7.708, -2.044], [-9.634, 11.561, -2.044], [1.927, 3.854, -2.044], [0.0, 7.708, -0.681], [-3.854, 7.708, -0.681], [0.0, 0.0, -0.681], [0.0, 3.854, -0.681], [-3.854, 11.561, -0.681], [-7.708, 11.561, -0.681], [-3.854, 5.781, 0.681], [-3.854, 9.634, 0.681], [0.0, 1.927, 0.681], [0.0, 5.781, 0.681], [-7.708, 9.634, 0.681], [-7.708, 13.488, 0.681], [1.927, 5.781, 2.044], [-1.927, 5.781, 2.044], [-9.634, 9.634, 2.044], [1.927, 1.927, 2.044], [-5.781, 5.781, 2.044], [-5.781, 9.634, 2.044], [-1.927, 3.854, 3.406], [-1.927, 7.708, 3.406], [-9.634, 11.561, 3.406], [1.927, 3.854, 3.406], [-5.781, 7.708, 3.406], [-5.781, 11.561, 3.406], [0.0, 0.0, 4.769], [0.0, 3.854, 4.769], [-3.854, 11.561, 4.769], [-7.708, 11.561, 4.769], [0.0, 7.708, 4.769], [-3.854, 7.708, 4.769], [0.015, 1.921, 6.121], [-0.007, 5.786, 6.132], [-7.685, 9.628, 6.151], [-7.729, 13.472, 6.144], [-3.868, 5.798, 6.128], [-3.835, 9.639, 6.115], [1.943, 5.744, 7.45], [-1.949, 5.868, 7.474], [-5.787, 5.847, 7.503], [-5.787, 13.423, 7.488], [-9.658, 13.434, 7.535], [-5.719, 9.636, 7.514], [-1.924, 3.869, 8.736], [-1.988, 7.803, 8.886], [1.957, 3.843, 8.879], [-9.71, 11.469, 8.877], [-5.757, 7.739, 8.922], [-5.724, 11.529, 8.9], [-0.027, 3.916, 10.089], [-3.829, 3.837, 10.073], [-7.734, 14.947, 10.325], [-7.654, 8.147, 10.348], [-7.741, 11.433, 10.166], [-3.884, 7.814, 10.428], [-0.417, 5.803, 11.728], [-2.62, 6.074, 11.808], [0.066, 1.352, 12.103], [-7.82, 13.102, 12.054], [-2.965, 10.484, 12.162], [-5.976, 11.122, 12.26], [-7.755, 9.699, 12.356], [2.06, 3.23, 12.555], [-0.442, 3.529, 12.492], [-4.912, 9.084, 12.463], [-3.386, 3.979, 12.511], [-2.264, 8.346, 12.564], [-9.899, 10.37, 12.694], [-9.897, 12.317, 13.957], [-4.394, 11.28, 14.09], [-7.182, 11.704, 14.239], [-5.498, 6.783, 14.117], [0.003, 5.68, 14.226], [-2.798, 6.179, 14.201], [-1.087, 1.341, 14.147], [-6.34, 9.226, 14.841], [-1.905, 3.79, 14.887], [-3.624, 8.681, 14.852], [-7.974, 14.19, 14.867], [-0.882, 8.135, 14.865], [-9.015, 9.818, 14.947], [0.805, 3.231, 14.951], [-5.794, 11.486, 16.54], [-6.865, 7.092, 16.496], [-8.547, 12.059, 16.549], [1.366, 5.41, 16.547], [0.265, 1.002, 16.48], [-1.386, 5.963, 16.53], [-4.134, 6.53, 16.527], [-4.964, 9.018, 17.232], [-2.221, 8.446, 17.233], [-7.702, 9.558, 17.261], [2.22, 2.951, 17.247], [-6.607, 13.964, 17.251], [-0.554, 3.485, 17.253], [-3.317, 4.031, 17.246], [-4.405, 11.218, 18.947], [-5.527, 6.812, 18.916], [-7.152, 11.772, 18.942], [-1.102, 1.289, 18.936], [-9.905, 12.314, 18.956], [-0.02, 5.688, 18.931], [-2.785, 6.232, 18.927], [-6.33, 9.284, 19.695], [-3.584, 8.737, 19.595], [-9.088, 9.85, 19.66], [0.862, 3.233, 19.632], [-7.982, 14.248, 19.679], [-1.953, 3.754, 19.675], [-0.838, 8.178, 19.656]]}}, {"contact_face": "(001)", "contact_strains_percent": [3.8, -3.3], "area_angstrom2": 74.3, "formula": "Ga46Ir37P50W24", "electron_barrier_eV": 1.51, "hole_barrier_eV": 0.73, "interface_energy_J_per_m2": 1.16, "k_mesh": [4, 4, 1], "largest_force_eV_per_angstrom": 0.111, "relaxation_settled": true, "thickest_mixed_layer_angstrom": 1.1, "contact_atoms": 61, "contact_atoms_over_3.6_angstrom_from_the_semiconductors": 25, "structure_from_the_learned_potential": {"lattice_angstrom": [[3.854, 7.707, 0.0], [-7.707, 3.854, 0.0], [-1.705, 1.658, 38.096]], "species": ["W", "W", "W", "W", "W", "W", "Ir", "Ir", "Ir", "Ir", "Ir", "Ir", "P", "Ir", "Ir", "Ir", "Ir", "P", "Ir", "P", "P", "P", "Ir", "Ga", "Ga", "Ga", "Ga", "Ga", "P", "P", "P", "P", "P", "Ga", "Ga", "Ga", "Ga", "Ga", "P", "P", "P", "P", "P", "Ga", "Ga", "Ga", "Ga", "Ga", "P", "P", "P", "P", "P", "Ga", "Ga", "Ga", "Ga", "Ga", "P", "P", "P", "P", "P", "Ga", "Ga", "Ga", "Ga", "Ga", "P", "P", "P", "P", "P", "Ga", "Ga", "Ga", "Ga", "Ga", "P", "P", "P", "P", "P", "Ga", "Ga", "Ga", "Ga", "Ga", "P", "P", "P", "P", "P", "Ga", "Ga", "Ga", "Ga", "Ga", "P", "P", "P", "P", "P", "Ga", "Ga", "Ga", "Ga", "Ga", "Ir", "Ir", "Ir", "Ga", "Ir", "P", "P", "Ir", "P", "Ir", "Ir", "P", "P", "Ir", "Ir", "Ir", "Ir", "Ir", "Ir", "W", "W", "W", "W", "W", "W", "W", "W", "W", "W", "W", "W", "Ir", "Ir", "Ir", "Ir", "Ir", "Ir", "Ir", "Ir", "Ir", "Ir", "Ir", "Ir", "W", "W", "W", "W", "W", "W"], "cartesian_positions_angstrom": [[-1.523, 4.454, -16.325], [-2.741, 1.965, -16.283], [-4.109, 9.038, -16.255], [-0.182, 7.122, -16.241], [-6.665, 3.884, -16.23], [-5.371, 6.436, -16.232], [-2.795, 6.718, -15.682], [-1.499, 9.308, -15.661], [-4.04, 4.2, -15.61], [2.347, 7.431, -15.401], [-0.219, 2.301, -15.362], [0.989, 4.869, -15.324], [-1.298, 5.617, -14.064], [-4.535, 7.71, -13.892], [-5.888, 4.992, -13.837], [-3.222, 10.209, -13.851], [0.389, 8.702, -13.832], [-4.631, 2.984, -13.652], [-2.169, 3.479, -13.606], [2.201, 5.957, -13.466], [-1.29, 1.305, -13.426], [1.064, 3.234, -13.403], [-1.92, 7.659, -13.358], [-7.505, 4.031, -11.792], [-0.454, 3.786, -11.645], [-3.555, 7.708, -11.541], [-0.303, 7.743, -11.519], [-3.486, 3.864, -11.51], [-0.014, 5.737, -10.31], [-3.827, 9.724, -10.297], [-0.019, 1.932, -10.21], [-3.84, 5.781, -10.201], [-3.856, 1.95, -10.144], [1.945, 5.764, -8.939], [-5.79, 5.797, -8.858], [-1.965, 9.69, -8.841], [-1.892, 5.772, -8.846], [-1.922, 1.875, -8.812], [1.939, 3.871, -7.515], [-1.929, 7.721, -7.51], [1.912, 7.654, -7.493], [-1.911, 3.839, -7.486], [-5.79, 3.885, -7.472], [-0.01, 7.706, -6.134], [-3.846, 3.858, -6.129], [-3.846, 7.708, -6.138], [-0.013, -0.002, -6.128], [0.014, 3.856, -6.133], [-3.854, 1.927, -4.769], [-3.854, 5.781, -4.769], [-3.854, 9.634, -4.769], [0.0, 1.927, -4.769], [0.0, 5.781, -4.769], [1.927, 5.781, -3.406], [-1.927, 1.927, -3.406], [-1.927, 5.781, -3.406], [-1.927, 9.634, -3.406], [-5.781, 5.781, -3.406], [1.927, 7.708, -2.044], [-1.927, 3.854, -2.044], [-1.927, 7.708, -2.044], [-5.781, 3.854, -2.044], [1.927, 3.854, -2.044], [-3.854, 7.708, -0.681], [0.0, 0.0, -0.681], [0.0, 3.854, -0.681], [0.0, 7.708, -0.681], [-3.854, 3.854, -0.681], [-3.854, 9.634, 0.681], [0.0, 1.927, 0.681], [0.0, 5.781, 0.681], [0.0, 9.634, 0.681], [-3.854, 5.781, 0.681], [-1.927, 5.781, 2.044], [-1.927, 9.634, 2.044], [-5.781, 5.781, 2.044], [1.927, 5.781, 2.044], [-1.927, 1.927, 2.044], [-1.927, 7.708, 3.406], [-5.781, 3.854, 3.406], [1.927, 3.854, 3.406], [1.927, 7.708, 3.406], [-1.927, 3.854, 3.406], [0.0, 3.854, 4.769], [0.0, 7.708, 4.769], [-3.854, 3.854, 4.769], [-3.854, 7.708, 4.769], [-3.854, 11.561, 4.769], [-0.015, 5.793, 6.127], [-0.004, 9.618, 6.128], [-3.834, 5.788, 6.134], [-3.862, 9.634, 6.123], [0.001, 1.92, 6.132], [1.911, 5.813, 7.476], [-1.939, 9.612, 7.486], [-5.765, 5.765, 7.489], [-1.929, 1.901, 7.5], [-1.915, 5.812, 7.532], [1.889, 3.886, 8.801], [-1.941, 3.848, 8.827], [-5.708, 3.812, 8.83], [1.96, 7.687, 8.912], [-1.926, 7.741, 8.936], [-0.03, 3.643, 10.149], [-7.587, 4.04, 10.195], [-3.958, 7.506, 10.201], [0.05, 8.055, 10.294], [-3.791, 3.836, 10.295], [0.184, 1.876, 11.935], [-4.279, 5.838, 11.945], [-3.698, 2.013, 12.141], [-2.137, 8.778, 12.222], [-0.345, 4.477, 12.503], [2.07, 6.647, 12.624], [-4.933, 3.816, 12.674], [-0.226, 7.112, 12.754], [-2.182, 5.789, 12.77], [-4.463, 8.516, 12.815], [-3.285, 10.997, 12.834], [-1.708, 2.653, 12.852], [-6.027, 6.964, 12.979], [-2.488, 7.427, 14.562], [2.533, 8.095, 14.575], [-3.873, 4.919, 14.579], [1.242, 5.569, 14.602], [-1.281, 10.036, 14.603], [0.026, 2.882, 14.648], [-3.848, 9.684, 15.314], [-2.586, 2.623, 15.362], [-1.277, 5.164, 15.359], [-6.476, 4.506, 15.358], [-5.067, 7.202, 15.366], [-0.0, 7.834, 15.411], [-4.494, 3.622, 16.992], [-0.654, 1.692, 17.021], [-1.937, 8.756, 16.997], [1.941, 6.818, 16.99], [-3.183, 6.172, 16.999], [0.651, 4.235, 17.014], [-1.924, 3.933, 17.718], [-5.771, 5.854, 17.712], [0.64, 9.077, 17.75], [-3.205, 11.009, 17.704], [-0.632, 6.496, 17.716], [-4.494, 8.428, 17.714], [-3.836, 4.885, 19.432], [-0.014, 2.964, 19.457], [-1.283, 10.028, 19.474], [2.564, 8.103, 19.468], [-2.553, 7.456, 19.451], [1.277, 5.545, 19.459], [-2.555, 2.65, 20.216], [-6.416, 4.58, 20.153], [-0.008, 7.79, 20.216], [-3.861, 9.696, 20.148], [-1.262, 5.213, 20.2], [-5.156, 7.135, 20.109]]}, "structure_relaxed_in_r2scan": {"lattice_angstrom": [[3.854, 7.707, 0.0], [-7.707, 3.854, 0.0], [-1.683, 1.688, 38.086]], "species": ["W", "W", "W", "W", "W", "W", "Ir", "Ir", "Ir", "Ir", "Ir", "Ir", "P", "Ir", "Ir", "Ir", "Ir", "P", "Ir", "P", "P", "P", "Ir", "Ga", "Ga", "Ga", "Ga", "Ga", "P", "P", "P", "P", "P", "Ga", "Ga", "Ga", "Ga", "Ga", "P", "P", "P", "P", "P", "Ga", "Ga", "Ga", "Ga", "Ga", "P", "P", "P", "P", "P", "Ga", "Ga", "Ga", "Ga", "Ga", "P", "P", "P", "P", "P", "Ga", "Ga", "Ga", "Ga", "Ga", "P", "P", "P", "P", "P", "Ga", "Ga", "Ga", "Ga", "Ga", "P", "P", "P", "P", "P", "Ga", "Ga", "Ga", "Ga", "Ga", "P", "P", "P", "P", "P", "Ga", "Ga", "Ga", "Ga", "Ga", "P", "P", "P", "P", "P", "Ga", "Ga", "Ga", "Ga", "Ga", "Ir", "Ir", "Ir", "Ga", "Ir", "P", "P", "Ir", "P", "Ir", "Ir", "P", "P", "Ir", "Ir", "Ir", "Ir", "Ir", "Ir", "W", "W", "W", "W", "W", "W", "W", "W", "W", "W", "W", "W", "Ir", "Ir", "Ir", "Ir", "Ir", "Ir", "Ir", "Ir", "Ir", "Ir", "Ir", "Ir", "W", "W", "W", "W", "W", "W"], "cartesian_positions_angstrom": [[-1.538, 4.421, -16.305], [-2.776, 1.934, -16.26], [-4.095, 9.036, -16.228], [-0.207, 7.123, -16.236], [-6.666, 3.851, -16.19], [-5.389, 6.451, -16.207], [-2.824, 6.68, -15.635], [-1.506, 9.29, -15.625], [-4.065, 4.208, -15.587], [2.346, 7.411, -15.388], [-0.228, 2.282, -15.336], [0.962, 4.859, -15.301], [-1.305, 5.591, -14.027], [-4.574, 7.754, -13.831], [-5.899, 4.971, -13.765], [-3.231, 10.182, -13.824], [0.379, 8.687, -13.787], [-4.705, 2.955, -13.643], [-2.188, 3.47, -13.607], [2.161, 6.002, -13.464], [-1.303, 1.307, -13.427], [1.072, 3.211, -13.372], [-1.92, 7.652, -13.351], [-7.479, 4.068, -11.792], [-0.465, 3.78, -11.632], [-3.565, 7.719, -11.516], [-0.35, 7.7, -11.481], [-3.505, 3.884, -11.52], [-0.024, 5.714, -10.286], [-3.812, 9.741, -10.303], [-0.025, 1.937, -10.192], [-3.84, 5.791, -10.196], [-3.862, 1.946, -10.169], [1.95, 5.767, -8.943], [-5.789, 5.798, -8.856], [-1.957, 9.689, -8.841], [-1.907, 5.765, -8.829], [-1.938, 1.877, -8.816], [1.947, 3.874, -7.516], [-1.926, 7.724, -7.506], [1.912, 7.656, -7.498], [-1.918, 3.833, -7.48], [-5.788, 3.885, -7.474], [-0.008, 7.706, -6.132], [-3.851, 3.856, -6.126], [-3.847, 7.708, -6.137], [-0.013, -0.003, -6.129], [0.015, 3.856, -6.137], [-3.854, 1.927, -4.769], [-3.854, 5.781, -4.769], [-3.854, 9.634, -4.769], [0.0, 1.927, -4.769], [0.0, 5.781, -4.769], [1.927, 5.781, -3.406], [-1.927, 1.927, -3.406], [-1.927, 5.781, -3.406], [-1.927, 9.634, -3.406], [-5.781, 5.781, -3.406], [1.927, 7.708, -2.044], [-1.927, 3.854, -2.044], [-1.927, 7.708, -2.044], [-5.781, 3.854, -2.044], [1.927, 3.854, -2.044], [-3.854, 7.708, -0.681], [0.0, 0.0, -0.681], [0.0, 3.854, -0.681], [0.0, 7.708, -0.681], [-3.854, 3.854, -0.681], [-3.854, 9.634, 0.681], [0.0, 1.927, 0.681], [0.0, 5.781, 0.681], [0.0, 9.634, 0.681], [-3.854, 5.781, 0.681], [-1.927, 5.781, 2.044], [-1.927, 9.634, 2.044], [-5.781, 5.781, 2.044], [1.927, 5.781, 2.044], [-1.927, 1.927, 2.044], [-1.927, 7.708, 3.406], [-5.781, 3.854, 3.406], [1.927, 3.854, 3.406], [1.927, 7.708, 3.406], [-1.927, 3.854, 3.406], [0.0, 3.854, 4.769], [0.0, 7.708, 4.769], [-3.854, 3.854, 4.769], [-3.854, 7.708, 4.769], [-3.854, 11.561, 4.769], [-0.014, 5.79, 6.125], [-0.003, 9.62, 6.129], [-3.838, 5.788, 6.139], [-3.866, 9.638, 6.128], [-0.007, 1.921, 6.138], [1.903, 5.81, 7.478], [-1.938, 9.62, 7.479], [-5.773, 5.766, 7.487], [-1.938, 1.906, 7.507], [-1.913, 5.797, 7.523], [1.906, 3.887, 8.809], [-1.949, 3.85, 8.842], [-5.72, 3.815, 8.835], [1.928, 7.687, 8.921], [-1.906, 7.74, 8.921], [-0.022, 3.644, 10.138], [-7.624, 4.016, 10.177], [-3.915, 7.476, 10.166], [0.024, 8.04, 10.313], [-3.814, 3.872, 10.288], [0.171, 1.875, 11.901], [-4.236, 5.836, 11.917], [-3.669, 2.036, 12.168], [-2.17, 8.771, 12.243], [-0.279, 4.506, 12.48], [2.056, 6.663, 12.675], [-4.94, 3.827, 12.685], [-0.248, 7.124, 12.747], [-2.152, 5.762, 12.716], [-4.532, 8.507, 12.851], [-3.29, 10.982, 12.77], [-1.683, 2.704, 12.771], [-5.998, 6.869, 12.965], [-2.486, 7.458, 14.569], [2.575, 8.104, 14.59], [-3.82, 4.932, 14.577], [1.25, 5.559, 14.653], [-1.276, 10.03, 14.602], [0.03, 2.928, 14.654], [-3.834, 9.7, 15.323], [-2.568, 2.617, 15.366], [-1.258, 5.195, 15.399], [-6.438, 4.556, 15.337], [-5.04, 7.204, 15.37], [0.028, 7.831, 15.411], [-4.476, 3.627, 16.974], [-0.633, 1.694, 17.023], [-1.924, 8.755, 17.001], [1.943, 6.832, 17.003], [-3.185, 6.192, 17.025], [0.649, 4.243, 17.047], [-1.915, 3.927, 17.739], [-5.769, 5.861, 17.718], [0.652, 9.089, 17.758], [-3.191, 11.005, 17.704], [-0.619, 6.507, 17.73], [-4.485, 8.439, 17.73], [-3.831, 4.891, 19.44], [0.005, 2.971, 19.475], [-1.269, 10.035, 19.464], [2.581, 8.111, 19.468], [-2.536, 7.476, 19.453], [1.29, 5.555, 19.466], [-2.544, 2.646, 20.225], [-6.402, 4.579, 20.188], [0.013, 7.797, 20.228], [-3.849, 9.697, 20.178], [-1.255, 5.228, 20.195], [-5.131, 7.146, 20.115]]}}], "notes_on_the_results": {"notes": ["in cells 1, 2, 3 and 4 the two interfaces together are rich in the semiconductor's anions, as the search could choose among a face's endings and add atoms; a real contact with fewer to draw on could have another barrier", "the search could add or remove atoms at the chemical potentials given, as if from a reservoir, and the interface energy includes what that gained; had the two crystals been their only source, with pure elements left over, the same cells would give 1.75 J/m², or less if those elements reacted in turn"]}, "run_times": ["structure search with the learned potential PET-MAD, 8 runs (156 to 188 atoms): 580 to 1,038 s each on 16 vCPUs (AMD EPYC, Intel Xeon).", "r²SCAN relaxation in our DFT code, 4 runs (157 to 185 atoms): 305 to 1,522 s each on 16 vCPUs (AMD EPYC, Intel Xeon).", "r²SCAN single point in our DFT code (159 atoms): 748 s on 16 vCPUs (AMD EPYC).", "r²SCAN single point in our DFT code, 2 runs (157 to 164 atoms): 218 to 294 s each on 16 vCPUs (AMD EPYC).", "r²SCAN single point in our DFT code (185 atoms): 224 s on 60 vCPUs (Intel Xeon)."]}